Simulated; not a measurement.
{"property": "binding of a point defect to a dislocation", "host": "SiC", "host_structure": "4H", "dislocation": "basal 30° Shockley partial", "burgers_vector": "1/3⟨1-100⟩, 1.78 Å long", "line": "⟨11-20⟩", "glide_plane": "(0001)", "core": "Si core", "form": "glide set, with its core atoms paired along the line", "defect": "In in place of Si", "series": ["Substitutes for Si, and its vacancy, at the basal 30° Shockley partial (Si core) in 4H-SiC, by defect", "In in place of Si at the dislocations of 4H-SiC, by dislocation"], "definition": "The defect's energy in the perfect crystal less that at its best place found at the core, each over the same cell without it, so that a positive value means attraction. The defect is defined by the atoms added and removed, and may take any shape. The main value has the Fermi level at the middle of each method's own gap, and on each side the charge that HSE06 makes stable there, among those found. The cores' own bands keep their filling.", "cell": "A periodic cell of 896 atoms, 12.3 Å long along the line, has two straight dislocations of opposite sign, joined by a ribbon of single Shockley stacking fault. Each lies 17 Å from the nearest other, and the cell was strained to cancel its mean stress, except along the line. The two cores are chemically unlike. One dislocation takes the defect.", "method": "Plane-wave PAW DFT in our DFT code, at 0 K, with no vibrations or spin–orbit coupling. Every run has a cutoff of 330 eV (the middle of its fade, and below the program's default for many elements) and Gaussian smearing of 0.01 eV. r²SCAN relaxed the structures, at its own lattice. The values in HSE06 and a dielectric-dependent r²SCAN hybrid (15.1% exact exchange, which is 1/ε∞ in r²SCAN) are single points on those. Each supercell's energy follows our DFT code's search for lower electronic states, magnetic ones included. The reference is a perfect supercell of 896 atoms with the same length along the line. Forces are under 0.02 eV/Å, at the k-point (¼, ¼, ¼). Charged cells have Kumagai and Oba's correction, with r²SCAN's static permittivity (a mean of 10.0), and the two cells are aligned by the potential at the atoms farthest from the cores. A charge counts only where our own test finds its carriers bound to the defect, and not spread through the cell or along a core. A carrier that only a hybrid's own relaxation would trap is missed.", "search": "At the core the learned potential PET-MAD made 62 relaxations, from unlike sites and from random leaps. At each charge of the main search another learned potential relaxed 40 starts. DFT relaxed 21 structures: the lowest of those and some sites picked for their strain or bonding, and at other charges its own lowest and some with a bond opened. The perfect crystal was searched likewise, with 12 in DFT.", "known_errors": "This kind of calculation missed its small check against measurements. In Si, r²SCAN binds neutral O 44% and neutral B 90% more strongly than measured, and neutral Au 53% more weakly, though measurements average over sites. A weaker check of sites, mostly against images of nitride alloys, passed with 9 of 10: in eight cases in GaN, AlN and diamond (four from one experiment) r²SCAN puts the solute on the observed side of the core, as its size alone would, and in GaN it picks the dislocation that gathers more Al, but not the one that gathers more Mg. Binding energies in other hosts, and the charge levels, are unchecked. In 15 repeats, a cell with 1.8 times the atoms changed r²SCAN's binding by 0.025 eV (3%) on average, and by up to 0.08 eV (20%) for a charged dopant in GaAs. In 5, a longer line changed it by 0.016 eV (1%) on average. In 29 random cases, two searches from different seeds, one twice as wide and neither with exchanges of atoms, gave main values within 0.05 eV in 25. For a vacancy and an interstitial in SiC they differed by 0.6 and 0.7 eV (19 and 66%). In 6 cases the energy at some charge differed by over 0.1 eV, so the other charges and the levels are less sure. On 67 bindings in 14 semiconductors, r²SCAN in VASP differed by 0.024 eV (2%) on average, and at most by 0.18 eV (43%), for Cu in InP. That leaves out five in which VASP ended in another spin state, and those in which it gave no value. In 58 tests of r²SCAN, PBEsol and RPBE on small cells, these settings gave forces within 0.5% of those at 600 eV with the default cores.", "charge": {"at_the_core": -1, "in_the_perfect_crystal": -1}, "binding_energy_eV": {"r²SCAN": 0.76, "HSE06": 0.74, "dielectric-dependent r²SCAN hybrid": 0.78}, "agreement": "All find attraction. They span 0.04 eV, or 5% of their mean size.", "by_charge": {"+3": {"r²SCAN at the core": "4 C at 2.09–2.34 Å, 0.0 μB, but not stable while the clean core is neutral, so the core itself may hold these carriers", "r²SCAN in the perfect crystal": "leaves holes in a band"}, "+2": {"r²SCAN at the core": "3 C at 2.05–2.08 Å, 1.0 μB, but not stable while the clean core is neutral, so the core itself may hold these carriers", "r²SCAN in the perfect crystal": "leaves holes in a band"}, "+1": {"r²SCAN at the core": "3 C at 2.04–2.08 Å, 0.0 μB", "r²SCAN in the perfect crystal": "leaves holes in a band"}, "0": {"r²SCAN at the core": "4 C at 2.14–2.17 Å, 1.0 μB", "r²SCAN in the perfect crystal": "4 C at 2.11–2.16 Å, 1.0 μB", "binding_eV": {"r²SCAN": 1.24}}, "−1": {"r²SCAN at the core": "4 C at 2.15–2.17 Å, 0.0 μB", "r²SCAN in the perfect crystal": "4 C at 2.12–2.13 Å, 0.0 μB", "binding_eV": {"r²SCAN": 0.76, "HSE06": 0.74}}}, "charge_levels": {"about": "Transitions between the charges that count, in eV above the perfect crystal's valence edge, so with no shallow, hydrogen-like ones. HSE06 has only the charges that r²SCAN makes stable in or near its gap, at the core or in the crystal. The core's are given only within the window in which the clean core stays neutral, as judged by the clean array's bands and by opening a bond to trap two carriers.", "r²SCAN": {"crystal's_gap": 2.61, "in_the_perfect_crystal": {"0/−1": 0.22}, "window": [0.44, 2.44], "at_the_core": {"+1/−1": 0.87}, "binding_eV_with_the_Fermi_level_at_the_window's_ends": [1.63, 0.76]}, "HSE06": {"crystal's_gap": 3.14, "in_the_perfect_crystal": {"0/−1": 0.37}, "window": [0.72, 2.96], "at_the_core": {"+1/−1": 1.25}, "binding_eV_with_the_Fermi_level_at_the_window's_ends": [1.8, 0.74]}}, "by_place": {"about": "r²SCAN's binding at each unlike place that it relaxed, with the charge −1 there and in the perfect crystal. The crystal has hexagonal and cubic sites, and the reference is the lower, so a place of the other sort includes their difference.", "columns": ["x from the core's middle (Å)", "y", "the clean site's volume (% over the crystal's)", "nearest atoms", "binding (eV)"], "rows": [[1.4, -2.2, 4.3, "4 C at 2.15–2.17 Å", 0.76], [1.4, -2.3, 3.8, "4 C at 2.15–2.18 Å", 0.7], [-1.3, -2.2, 2.4, "4 C at 2.14–2.18 Å", 0.61], [11.6, 7.8, -0.7, "4 C at 2.13–2.14 Å", 0.07, "between the dislocations"], [0.1, 0.4, 11.6, "3 C + 1 Si at 2.09–2.55 Å", -0.4], [1.0, 2.9, -4.7, "4 C at 2.09–2.13 Å", -0.58]]}, "structures_in_r²SCAN": {"about": "Of the main states. Atoms are given in Å from the guest, with z along the line, and at the core y normal to (0001). The crystal's nearest neighbours are 1.89 Å apart. A Löwdin charge depends on its basis, and suits only a comparison of the two places.", "clean_core": {"period_ang": 6.16, "in_6.16_ang_of_line": {"rings_of_3_4_5_or_7_atoms": {"5": 3}, "atoms_without_their_four_usual_neighbours": {"Si bonded to 3 C and 1 Si": 2}}, "shortest_and_longest_bonds_ang": {"Si–C": [1.83, 1.99], "Si–Si": [2.36, 2.36]}, "least_and_greatest_bond_angle_deg": [91, 124]}, "at_the_core": {"ang_from_the_core's_middle": 2.7, "side": "away from the extra half-plane (stretched)", "clean_site's_Voronoi_volume_percent_over_the_crystal's": 4.3, "clean_site's_neighbours": {"C": 4}, "electron's_potential_energy_at_the_clean_site_over_the_far_atoms'_eV": -0.22, "nearest_atoms": "4 C at 2.15–2.17 Å", "ang_off_its_site": 0.05, "host_atoms_that_moved_over_0.3_bonds": 0, "Lowdin_charge_e": 0.72, "moment_added_to_the_cell_muB": 0.0, "charge_correction_eV": 0.07, "atoms": ["In 0.00 0.00 0.00", "C 0.23 2.11 0.35", "C 1.07 -0.75 -1.71", "C 1.10 -0.72 1.72", "C -2.02 -0.68 -0.39", "Si -2.81 -0.01 1.11", "Si 1.14 2.53 -1.19", "Si 0.10 -0.04 -3.10", "Si 0.11 -0.02 3.10", "Si 0.94 -2.55 1.50", "Si -1.83 -2.53 -0.26", "Si 2.78 -0.07 -1.47", "C 0.00 -3.16 -0.10", "Si 0.94 -2.58 -1.63", "Si -1.38 2.74 0.94", "Si 2.81 -0.06 1.66", "C -1.76 -0.59 2.73", "C 0.30 1.84 -2.74", "Si 1.19 2.53 1.87"]}, "in_the_perfect_crystal": {"nearest_atoms": "4 C at 2.12–2.13 Å", "ang_off_its_site": 0.01, "host_atoms_that_moved_over_0.3_bonds": 0, "Lowdin_charge_e": 0.66, "moment_added_to_the_cell_muB": 0.0, "charge_correction_eV": 0.07, "atoms": ["In 0.00 0.00 0.00", "C -1.01 -0.72 1.73", "C -1.01 -0.72 -1.73", "C 2.00 -0.72 0.00", "C 0.00 2.13 0.00", "Si -0.03 -0.02 -3.10", "Si -0.03 -0.02 3.10", "Si 2.71 -0.02 -1.54", "Si 2.71 -0.02 1.54", "Si 1.78 2.56 0.00", "Si -2.69 -0.02 -1.57", "Si -2.69 -0.02 1.57", "Si -0.89 2.56 1.54", "Si -0.89 2.56 -1.54", "Si 1.81 -2.54 0.00", "Si -0.91 -2.54 -1.57", "Si -0.91 -2.54 1.57"]}}, "run_times": ["r²SCAN relaxation of the host alone in the dipole's cell, with a search for lower electronic states, in our DFT code (896 atoms): 552 s on 32 vCPUs (AMD EPYC).", "a search of a defect's sites and shapes, with the learned potential PET-MAD, 2 runs (896 atoms): 136 to 191 s each on 16 vCPUs (AMD EPYC).", "r²SCAN relaxation of the defect in the dipole's cell, with a search for lower electronic states, in our DFT code, 21 runs (896 atoms): 32 to 109 s each on one H100.", "relaxations with a learned potential, and not DFT, 10 runs (896 atoms): 6 to 18 s each on one shared H100.", "r²SCAN relaxation of the host after the guest has left, in the dipole's cell, with a search for lower electronic states, in our DFT code, 2 runs (896 atoms): 33 to 46 s each on one H100.", "HSE06 single point of the defect in the dipole's cell, with a search for lower electronic states, in our DFT code, 4 runs (896 atoms): 62 to 83 s each on one H100.", "HSE06 single point of the host alone in the dipole's cell, with a search for lower electronic states, in our DFT code (896 atoms): 57 s on one H200.", "r²SCAN relaxation of carriers that the clean core traps, in the dipole's cell, with a search for lower electronic states, in our DFT code, 2 runs (896 atoms): 548 to 551 s each on 32 vCPUs (AMD EPYC).", "HSE06 single point of carriers that the clean core traps, in the dipole's cell, with a search for lower electronic states, in our DFT code (896 atoms): 56 s on one H200.", "dielectric-dependent r²SCAN hybrid single point of the defect in the dipole's cell, with a search for lower electronic states, in our DFT code (896 atoms): 88 s on one H100.", "dielectric-dependent r²SCAN hybrid single point of the host alone in the dipole's cell, with a search for lower electronic states, in our DFT code (896 atoms): 78 s on one H200.", "r²SCAN relaxation of the host alone in the perfect supercell, with a search for lower electronic states, in our DFT code (896 atoms): 455 s on 32 vCPUs (AMD EPYC).", "r²SCAN relaxation of the defect in the perfect supercell, with a search for lower electronic states, in our DFT code, 11 runs (896 atoms): 35 to 163 s each on one H100.", "r²SCAN relaxation of the defect in the perfect supercell, with a search for lower electronic states, in our DFT code (896 atoms): 3,800 s on 32 vCPUs (AMD EPYC 9755).", "HSE06 single point of the defect in the perfect supercell, with a search for lower electronic states, in our DFT code, 2 runs (896 atoms): 63 to 84 s each on one H100.", "HSE06 single point of the host alone in the perfect supercell, with a search for lower electronic states, in our DFT code (896 atoms): 61 s on one H200.", "dielectric-dependent r²SCAN hybrid single point of the defect in the perfect supercell, with a search for lower electronic states, in our DFT code (896 atoms): 88 s on one H100.", "dielectric-dependent r²SCAN hybrid single point of the host alone in the perfect supercell, with a search for lower electronic states, in our DFT code (896 atoms): 88 s on one H100."]}